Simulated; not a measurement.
{"formula": "Nb2CoAu", "space_group": "P4/mmm", "property": "optical response and colour of a metal", "method": {"name": "r²SCAN", "program": "dft", "known_error": "In our tests on 21 metals, its reflectance near 633 nm missed the measured one by 4 percentage points in the median, but by 19 to 28 in copper, TiN and AuAl₂, and in an earlier test by 38 in VN."}, "notes": ["The spectrum is that of independent particles, without local fields or spin–orbit coupling. The free electrons' damping isn't calculated, but taken as 0.1 eV. The transitions between bands are smeared by 0.1 eV, and their lifetimes, which would smooth peaks and dips, are left out.", "A reflectance is a flat surface's at normal incidence, and the colour is that of its mirror reflection in daylight. They and ε are means over polarisations. The film is free-standing and has that mean ε, and the sunlight is AM1.5G. The sphere is far smaller than the wavelength, and a value for a range is a mean over photon energy.", "r²SCAN puts the filled d bands of Au too high, so any transitions from them begin too low, in a true metal by some tenths of an eV. These are the figures of the magnetic order that is given, and can change much with that order. The plasma energy and colour can be far off if the moments are false.", "The lowest plasmon is taken as the first energy at which ε₁ rises through zero with an ε₂ under 2, or under 5 if that zero is sharp. The strongest peak of energy loss can lie far higher. Over 8 eV ε₁ often grazes zero, so the plasmon can be many eV wide, and another zero could have counted. Its energy hasn't been tested against measurement.", "The remaining notes are on the crystal's structure and ground state.", "r²SCAN puts the magnetic metals Cr, Fe and Co too low in energy beside many of their compounds, so one that has been made can seem unstable, most of all where that element is among its competing phases.", "r²SCAN can give a metal moments that are too large, or that the real one lacks, and can choose the wrong order."], "structure": {"cell": {"a": 2.803, "c": 8.059}, "sites": [["Nb", "2g", 0, 0, 0.2206], ["Co", "1c", 0.5, 0.5, 0], ["Au", "1d", 0.5, 0.5, 0.5]], "relaxed_in": "r²SCAN", "starting_structure": "a calculated one from the Alexandria database"}, "values": {"unscreened_plasma_energy_of_free_electrons_eV": 5.32, "least_unscreened_plasma_energy_over_polarisations_eV": 3.93, "polarisation_of_plasmon_and_onset": "across c", "lowest_plasmon_eV": 12.74, "interband_onset_eV": null, "reflectance_percent": {"450 nm": 57, "550 nm": 57, "633 nm": 60, "650 nm": 60}, "permittivity_at_633_nm": {"ε1": -3.9, "ε2": 26}, "interband_ε2": {"0.5 eV": 67, "0.75 eV": 49, "1 eV": 41, "1.25 eV": 35, "1.5 eV": 31, "2 eV": 25, "3 eV": 16, "5 eV": 9.7}, "plasmonic_quality_−ε1/ε2_at_633_nm": 0.15, "colour_CIELAB": {"L*": 80, "a*": 2, "b*": 1, "C*": 2}, "sunlight_absorbed_by_an_opaque_piece_percent": 36, "daylight_through_a_10_nm_film_percent": 19, "width_of_hyperbolic_range_eV": 0.0, "absorption_of_a_small_sphere_in_water_um2_per_um3": {"400 to 700 nm": 12, "700 to 1350 nm": 4.1}, "mean_interband_ε2_from_800_to_2500_nm": 43}, "ground_state": {"method": "r²SCAN", "program": "dft", "energy_above_hull_meV_per_atom": 27, "magnetic_order": "antiferromagnetic"}, "notes_on_the_results": {"notes": ["The free electrons' plasma energy is 5.32 eV (5.9 across c and 3.9 along c). The plasmon is given for light polarised across c, where the crystal conducts best. With the transitions between bands, the lowest plasmon lies at 12.74 eV, where that polarisation's ε₁ rises through zero and ε₂, with the free electrons' part, is 1.7.", "For light polarised across c, the ε₂ of the transitions between bands is already over 1 at 0.3 eV, the lowest energy that is looked at, so no onset is given. A clear window, in which it stays under 1 just above the plasmon, is looked for only where the plasmon lies under 5 eV.", "At 633 nm, by axis, ε is −5.9 + 29i across c and 0.15 + 20i along c. Depending on the polarisation, it reflects 63% across c and 54% along c, a contrast of 9 points.", "The absorption of a small sphere of it in water has no strong, clear peak between 0.5 and 5 eV, but rises to 51 μm² per μm³ by 5 eV. The sphere's plasmon needs ε₁ near −3.5 and a small ε₂.", "From 2.61 eV to 4.29 eV, ε₁ is negative for one polarisation and positive for another, and that is the widest of several such stretches. But to count as hyperbolic it has to be larger in size than ε₂ in both, and no such range is 0.05 eV wide. Within that stretch it comes nearest at 3.38 eV, where ε is −2.5 + 19i across c and 1.9 + 15i along c."]}, "run_times": {"this_property": ["r²SCAN single point with independent-particle optics (8 atoms, 2,048 k-points, 134 bands, k·p interpolation between the k-points, spin-polarised): 1.9 min on 16 vCPUs (AMD EPYC)."]}}